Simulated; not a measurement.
{"formula": "Co2VSe4", "space_group": "C2/m", "property": "magnetic ground state among collinear orders", "method": {"name": "r²SCAN", "program": "dft", "known_error": "On metals of V to Ni other than oxides and halides in our tests, it told rightly whether a magnet has a net moment or is an antiferromagnet in 82 of 96, made strong magnets' net moments 14% too large on average, and gave moments to 13 of 22 that have no magnetic order. Its competing phases and elements may have used any of our builds. Put on one zero, their energies agreed within 0.13 meV per atom in nine of ten, but about one magnetic run in fifty ended in another state."}, "notes": ["The moments are spins alone, and a site's is that within a sphere whose radius is about 0.4 of its atom's shortest bond.", "A label such as Se1 counts that element's sites, in the structure's order.", "The polarisation is averaged over about 0.1 eV.", "Moments that are too large can reverse the polarisation's sign, as they do in iron.", "In our tests r²SCAN made most magnetic metals' net moments too large, a few by over half. A weak moment can be several times too large, and even a large one may not be real.", "Without a U, r²SCAN can turn an insulating sulfide or selenide with moments into a metal, as r²SCAN did GaV₄S₈ in our tests, though most such metals had no gap in HSE06 either."], "caution": "Some of these results are doubtful; see the notes after them.", "values": {"magnetic_order": "ferromagnetic", "kind_of_order_is_decided_in_this_method": true, "net_moment_μB_per_formula_unit": 3.0, "magnetisation_T": 0.28, "site_moments_μB": {"Co": 0.75, "V": 1.89, "Se1": -0.16, "Se2": -0.1}, "spin_polarisation_at_fermi_level_percent": 99, "list_of_orders": [{"order": "parallel spins", "energy_meV_per_magnetic_atom": 0}, {"order": "spins opposed in none of the Co–V pairs at 2.77 Å, none of the Co–Co pairs at 3.47 Å, all at 3.75 Å, half of the Co–V pairs at 4.55 Å and all of the Co–Co pairs at 5.37 Å", "energy_meV_per_magnetic_atom": 16.2}, {"order": "spins opposed in none of the Co–V pairs at 2.77 Å, all of the Co–Co pairs at 3.47 Å, none at 3.75 Å, none of the Co–V pairs at 4.55 Å and all of the Co–Co pairs at 5.37 Å", "energy_meV_per_magnetic_atom": 50}, {"order": "spins opposed in all of the Co–V pairs at 2.77 Å, all of the Co–Co pairs at 3.47 Å, all at 3.75 Å, half of the Co–V pairs at 4.55 Å and none of the Co–Co pairs at 5.37 Å", "energy_meV_per_magnetic_atom": 59}, {"order": "Co opposed to V (spins opposed in all of the Co–V pairs at 2.77 Å, none of the Co–Co pairs at 3.47 Å, none at 3.75 Å, all of the Co–V pairs at 4.55 Å and none of the Co–Co pairs at 5.37 Å) (0.6 μB on Co)", "energy_meV_per_magnetic_atom": 78}]}, "structure": {"cell": {"a": 12.568, "b": 3.609, "c": 6.251, "beta": 119.83}, "sites": [["Co", "4i", 0.2537, 0, 0.2667], ["V", "2a", 0, 0, 0], ["Se", "4i", 0.1344, 0, 0.4656], ["Se", "4i", 0.3661, 0, 0.0366]], "relaxed_in": "r²SCAN", "starting_structure": "a calculated one from the Materials Project"}, "ground_state": {"method": "r²SCAN", "program": "dft", "energy_above_hull_meV_per_atom": 40}, "notes_on_the_results": {"notes": ["By their coarse meshes of k-points, the list's energies can be several meV off.", "This is the lowest state found from 19 collinear starts. The list's distances and energies, per Co or V atom, are from rougher runs with fewer k-points, on the structure relaxed from parallel spins. With the two compared states relaxed and with the full k-points, the best other state lies 15.6 meV per Co or V atom higher. The list leaves out further states, from +51 up.", "The minority spin has a gap of 0.65 eV, with the Fermi level within 0.05 eV of its lower edge."]}}